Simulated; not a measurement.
{"property": "XPS core-level shifts at a defect", "host": "bulk 2H-MoS₂", "formula": "MoS2", "space_group": "P6_3/mmc", "defect": "Se on a site of S next to Ti on a site of Mo", "symbol": "Se_S–Ti_Mo(-2)", "charge": -2, "series": ["Core-level shifts of Se in bulk 2H-MoS₂", "Core-level shifts of Ti in bulk 2H-MoS₂", "Core-level shifts of the host's atoms around a guest on a site of S next to Ti on a site of Mo in bulk 2H-MoS₂"], "method": "Every value is calculated by DFT, and not measured, in the plane-wave PAW program VASP 6.6.1. The cell has 120 sites, on the measured lattice (Physical Review B 65, 0921051, 2002), with one mean-value k-point, a cutoff of 320 eV and the PAW files Mo_sv, S_GW, Se_GW and Ti_sv. The start is the lowest state of this charge in an earlier search of many sites, shapes and spins, in r²SCAN and HSE06. Its relaxation is in the meta-GGA r²SCAN, as a closed shell. That state's bonds, charges and core levels are used to choose at most three atoms, within 5.5 Å of the defect. On that structure, r²SCAN, the screened hybrid HSE06 and the GGA PBEsol give each one's binding energy as the difference of two total energies (ΔSCF), without and with a whole core hole. Its electron leaves the cell, the valence electrons relax, and the atoms and the other core electrons are held. The hole has no spin, and there is no spin–orbit coupling. Such an energy holds a constant of the PAW file, so only its shift is given, from a reference in the same supercell. Our own code aligns each cell with the perfect one by its far atoms' core levels, and takes out the potential of a charged defect's images, as Kumagai and Oba's point charges (Phys. Rev. B 89, 195205) in the crystal's calculated static permittivity. Bader charges are from critic2, with the smooth valence density summed in the whole density's basins, so they can differ from all-electron ones. The warm-ups start from neutral atoms' density, which in a charged cell draws a harmless warning from VASP's mixer (BRMIX).", "definitions": "A positive shift is to a higher binding energy. It's that between two peaks of one sample, with one Fermi level, in the limit of few defects. A defect that moves the Fermi level also moves all the peaks together, which isn't counted. A charged defect's own potential is counted, with no screening by free carriers or by a nearby defect of the other sign. The initial-state part is from the Kohn–Sham core level in the ground state, and the screening part is the rest, which is negative where the electrons screen the hole better than at the reference. The final state is the one that an SCF with a closed shell reached, and there are no satellites, widths or intensities. Few atoms lie beside a dilute defect, so a shift doesn't show that its peak could be seen. A small v is a vacancy.", "lab_check": "This method missed its lab check, whose mark was a mean miss of 25%. On 36 shifts of a host's atom with one or two known bonds changed, r²SCAN's mean miss was 0.63 eV, or 56% of the measured shifts' mean size (59% in HSE06 and 52% in PBEsol). Of the 34 that were measured at 0.3 eV or more, it gave 33 the right sign and 1 almost no shift, but it gave the smaller shift of Si–H in silicon the wrong sign. All are lines of O, C, Si, Ge or As, so no metal's line was checked, and none was measured at a lone defect in a bulk crystal. They are of the same bond at a surface, at an interface or in a film, where its strain, screening and charge differ. Our shift was too large in 13 of the 14 where our defect was charged (mostly O–H), and too small in 15 of the 22 where it was neutral. On 6 shifts between two forms of a guest, mostly in heavily doped or implanted samples, r²SCAN's mean miss was 2.55 eV (89%), with every sign right. Most of that miss is from two shifts in SiO₂ between forms of opposite charge, which it made about 2.5 times too large.", "known_error": "In our tests in r²SCAN, a cell about twice as large moved 35 shifts at 16 charged defects by a mean 0.02 eV (1.5% of their mean size) and at most 0.08, and 12 shifts at 6 neutral ones by a mean 0.04 eV (6%) and at most 0.15, at a deep defect in silicon. A cutoff of 600 eV with harder PAW files for the light elements moved 20 shifts by a mean 0.01 eV (0.7%). Like atoms' core levels in the perfect cells differ by up to 0.04 eV, and mostly by under 0.01, so a shift of under 0.1 eV means little. Searching 61 defects again, with three times the random moves, found a lower state at 7 of their 183 stable charges (4%).", "notes": ["In our test on one pair of gas molecules, the frozen core of this PAW file for Mo made the Mo 3d shift 7% larger than all-electron ΔSCF's in PySCF."], "lines": [{"line": "Se 3d", "atom": "Se1", "which": "the defect's own Se", "neighbours_in_r²SCAN": "1 Ti at 2.52 Å, 2 Mo at 2.52 Å and 7 S at 3.18 to 3.22 Å", "Bader_charge_in_r²SCAN_e": -0.55, "against": "the line of Se_S(0) in the same crystal", "shift_eV": {"r²SCAN": -1.27, "HSE06": -1.31, "PBEsol": -1.21}, "agreement_between_methods": "The three methods agree on the sign. They span 0.10 eV, or 8% of their mean size.", "parts_in_r²SCAN_eV": {"initial_state": -1.28, "screening": 0.01}, "alignment_and_images_included_in_r²SCAN_eV": -0.54, "reference_sites_in_r²SCAN": [{"neighbours": "3 Mo at 2.52 Å and 7 S at 3.19 to 3.23 Å", "Bader_charge_e": -0.41}]}, {"line": "Ti 2p", "atom": "Ti2", "which": "the defect's own Ti", "neighbours_in_r²SCAN": "5 S at 2.40 Å and 1 Se at 2.52 Å", "Bader_charge_in_r²SCAN_e": 1.57, "against": "the line of Ti_Mo(-2) in the same crystal", "shift_eV": {"r²SCAN": -0.03, "HSE06": -0.04, "PBEsol": -0.03}, "agreement_between_methods": "The three methods agree that it's within 0.1 eV of zero. They span 0.01 eV.", "parts_in_r²SCAN_eV": {"initial_state": -0.02, "screening": -0.01}, "alignment_and_images_included_in_r²SCAN_eV": 0.02, "reference_sites_in_r²SCAN": [{"neighbours": "6 S at 2.40 to 2.41 Å", "Bader_charge_e": 1.59}]}, {"line": "Mo 3d", "atom": "Mo8", "which": "the Mo whose bonds the defect changes most, or one of several such, which is on or near a site of its own, 2.5 Å from the nearest part of the defect", "neighbours_in_r²SCAN": "5 S at 2.39 to 2.40 Å and 1 Se at 2.52 Å", "Bader_charge_in_r²SCAN_e": 1.17, "against": "the line of Mo in the perfect crystal", "shift_eV": {"r²SCAN": -1.05, "HSE06": -1.09, "PBEsol": -1.01}, "agreement_between_methods": "The three methods agree on the sign. They span 0.08 eV, or 8% of their mean size.", "parts_in_r²SCAN_eV": {"initial_state": -1.02, "screening": -0.03}, "alignment_and_images_included_in_r²SCAN_eV": -0.52, "reference_sites_in_r²SCAN": [{"neighbours": "6 S at 2.40 Å", "Bader_charge_e": 1.24}]}], "structure_in_r²SCAN": {"shape": "One Se lies on a 3-fold site of S, with 1 Ti at 2.52 Å, 2 Mo at 2.52 Å and 7 S at 3.18 to 3.22 Å. One Ti lies on a 6-fold site of Mo, with 5 S at 2.40 Å and 1 Se at 2.52 Å. Those two atoms are 2.52 Å apart.", "largest_force_eV_per_Å": 0.02, "triplet_above_the_closed_shell_at_this_structure_and_k_point_eV": 1.02, "nearest_and_most_shifted_atoms": {"columns": "atom, x, y and z (Å from the defect's middle), Bader charge (e), and initial-state shift (eV; Mo 3d, S 2p, Se 3d and Ti 2p) from its own site in the perfect crystal, or for one of the defect's own atoms from its reference", "rows": ["Se1 0.803 -0.464 -0.851 -0.55 -1.28", "Ti2 -0.803 0.464 0.851 +1.57 -0.02", "S3 0.806 -0.466 2.366 -0.75 -1.35", "S4 -2.376 -0.467 2.405 -0.74 -1.34", "S5 -0.784 2.296 2.404 -0.74 -1.34", "S6 -2.388 -0.468 -0.695 -0.74 -1.31", "S7 -0.790 2.306 -0.694 -0.74 -1.31", "Mo8 2.423 0.460 0.848 +1.17 -1.02", "Mo9 0.813 -2.331 0.848 +1.17 -1.02", "Mo10 -3.977 0.446 0.859 +1.21 -0.94", "Mo11 -2.379 3.223 0.859 +1.21 -0.95", "S12 -0.792 -3.214 -0.696 -0.66 -0.75", "S13 2.390 2.294 -0.694 -0.66 -0.76", "S14 3.987 -0.470 -0.703 -0.65 -0.69", "S15 2.398 -3.226 -0.703 -0.65 -0.68", "Mo16 -2.385 -2.311 0.854 +1.22 -0.95", "Mo17 0.809 3.223 0.855 +1.22 -0.96"]}, "references": {"Se_S(0)": "One Se lies on a 3-fold site of S, with 3 Mo at 2.52 Å and 7 S at 3.19 to 3.23 Å.", "Ti_Mo(-2)": "One Ti lies on a 6-fold site of Mo, with 6 S at 2.40 to 2.41 Å."}, "primitive_cell_Å": ["3.1690 0.0000 0.0000", "-1.5845 2.7444 0.0000", "0.0000 0.0000 12.3240"], "supercell_matrix": [[4, 0, 0], [0, -1, -1], [3, 5, 0]], "nearest_image_Å": 12.7}, "run_times": ["r²SCAN relaxation in VASP, with core levels and a triplet's single point, 3 runs (120 atoms): 391 to 471 s each on 16 vCPUs (AMD EPYC).", "r²SCAN relaxation of the perfect cell in VASP, with core levels (120 atoms): 196 s on 16 vCPUs (AMD EPYC).", "r²SCAN single point in VASP, and its Bader charges in critic2, 4 runs (120 atoms): 137 to 260 s each on 16 vCPUs (AMD EPYC, Intel Xeon).", "r²SCAN single points without a core hole and with each, in VASP, from a semilocal warm-up, 5 runs (120 atoms): 333 to 723 s each on 16 vCPUs (AMD EPYC, Intel Xeon).", "HSE06 single point without a core hole, in VASP, from a semilocal warm-up, 4 runs (120 atoms): 742 to 1,398 s each on 16 vCPUs (AMD EPYC, Intel Xeon).", "HSE06 single point with a core hole, in VASP, from a semilocal warm-up, 7 runs (120 atoms): 765 to 6,639 s each on 16 vCPUs (AMD EPYC, Intel Xeon).", "PBEsol single points without a core hole and with each, in VASP, from a semilocal warm-up, 5 runs (120 atoms): 154 to 449 s each on 16 vCPUs (AMD EPYC, Intel Xeon).", "PBEsol single point without a core hole, in VASP, from a semilocal warm-up (120 atoms): 152 s on 16 vCPUs (AMD EPYC)."]}